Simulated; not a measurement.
{"material": "amorphous SiO₂/largely crystalline HfO₂ with an oxide layer of 75% Zr and 25% Ge", "family": "dipole layers between amorphous silica and largely crystalline hafnia", "design": {"dopant": "Zr", "codopant": "Ge", "share": 25}, "added_cations_1e14_per_cm2": {"Ge": 1.81, "Zr": 5.44}, "method": "Learned potentials made this structure. NEP89 quenched the two films, and PET-MAD relaxed them, and then, with every mass set to 25 u, melted the middle of the stack at 5000 K, held it at 3200 K for 4.5 ps, cooled it to 1400 K in 9 ps and then to 100 K, and relaxed it. r²SCAN at 500 eV (PAW, Γ point, dipole correction) then relaxed it for up to 12 steps, towards 0.12 eV/Å. Atoms tagged 0 stayed where the potentials put them, and those tagged 2 moved as one body. The undoped stacks' and crystalline oxides' values were calculated beforehand in the DFT code, with the same PAW files. A threshold shift is the vacuum step of a blank, which is the same stack with a layer of HfO₂, less this stack's.", "check_against_measurements": "This method missed its check: for six elements, differences between mean shifts were 0.32 V off, where 0.25 was allowed and predicting no change gives 0.44. That supports a large change's direction, and not its size. The other quantities are unchecked. No measured shift was compared for Ge. No measured shift was compared for Zr.", "limits": "There is no silicon channel, gate metal or fixed charge, and the layer was put at the interface by hand. The potentials have no explicit long-range electrostatics. PET-MAD's energies favour large dipoles more than r²SCAN's do, so it probably exaggerates differences between layers. The slab's free faces can set its gap. The melt's height is fixed by an assumed volume for each oxide, which the added thickness mostly repeats.", "note": "This is one small glass. Its step scatters from glass to glass by 0.6 to 1.2 V, depending on the layer, so only the mean of many is a prediction. A state's shares are as the DFT code divides it among the atoms, and another division would give other shares.", "zero_of_the_shifts": "The blank only adds HfO₂ to HfO₂, which should shift nothing, yet its vacuum step lies 0.26 ± 0.05 V from that of the stack with no layer, for an unknown cause. So the zero of these shifts is unsure by about that much, and those from the blank were mostly more negative than the measured ones. This layer's mean shift is negative from the blank and positive from the stack with no layer, so the calculation doesn't show which way it moves a threshold.", "threshold_shift_of_all_cells_V": {"mean": -0.097, "standard_error": 0.07, "cells": 127, "mean_from_the_stack_with_no_layer": 0.168}, "r2SCAN": {"vacuum_step_hafnia_less_silica_eV": -1.697, "slab_gap_eV": 3.986, "highest_filled_state_shares": {"O": 0.95, "Si": 0.0, "Hf": 0.03, "Zr": 0.01, "Ge": 0.01}, "lowest_empty_state_shares": {"O": 0.44, "Si": 0.0, "Hf": 0.23, "Zr": 0.19, "Ge": 0.14}, "threshold_shift_V": 0.468, "largest_force_left_eV_per_angstrom": 0.098, "dopants": {"Ge": {"effective_coordination_number": 4.16, "oxygen_bond_angstrom": 1.789, "share_of_its_oxygens_on_Si": 0.0, "share_of_its_oxygens_on_Hf": 0.78}, "Zr": {"effective_coordination_number": 4.86, "oxygen_bond_angstrom": 2.052, "share_of_its_oxygens_on_Si": 0.14, "share_of_its_oxygens_on_Hf": 0.79}}, "Si_O_Si_bridges": 44, "oxygens_on_one_Si": 8, "O_O_bonds": 0}, "structure_from_the_learned_potentials": {"cell_angstrom": [10.5, 10.5, 29.0], "elements": "O Si O O Si Si O O O O O Si O Si O Si O O Si O O O O Si Si O Si O Si O Si O O O Si Si O O Si O O O Si O Si O Si Si Si O O O Si Si O O O Si O O O O O O O Si O O O O O O O O O Hf Hf O O O O O O O O Hf O O O O O O O Hf O O O O O O Hf Hf O O O O Hf O Hf Hf O O O Hf Hf O O O O Hf O O O Hf O Hf O O O Hf Hf Hf O Hf O Hf O Hf Hf Hf Hf O O Hf O O Zr O O O O O Ge Zr O O Zr O Zr O O Zr O Zr O O Ge O", "tags": "100000110010011000101101101111001010101110010001001100001110001000001010212211122222122112221212211112211111122111121221112122222222221111221111111111111111111111111111", "positions_angstrom": [[8.45, 9.278, 9.525], [5.124, 1.172, 6.115], [5.323, 3.706, 8.453], [8.865, 1.651, 5.818], [7.66, 2.62, 6.337], [10.136, 1.412, 6.788], [7.744, 4.36, 12.103], [3.999, 0.548, 10.221], [8.237, 4.099, 6.084], [4.528, 6.225, 8.459], [0.316, 8.827, 12.099], [8.641, 9.618, 7.945], [7.549, 8.554, 5.093], [5.082, 1.282, 11.169], [4.517, 2.711, 11.686], [0.167, 6.698, 8.479], [8.772, 8.165, 7.243], [3.753, 8.69, 8.92], [3.038, 10.092, 9.33], [9.89, 0.076, 7.666], [0.867, 2.329, 10.146], [5.666, 0.401, 12.368], [0.75, 8.021, 7.683], [0.44, 7.262, 11.653], [1.421, 9.998, 11.963], [2.434, 0.303, 7.978], [7.487, 8.24, 10.337], [7.862, 6.684, 10.525], [3.501, 3.922, 11.37], [3.266, 4.232, 9.797], [5.025, 7.752, 8.503], [9.002, 6.321, 5.274], [6.246, 1.718, 10.126], [10.246, 2.674, 7.816], [0.872, 2.483, 11.781], [6.013, 2.256, 8.65], [0.858, 0.978, 12.328], [3.163, 4.462, 7.055], [10.069, 2.91, 9.386], [4.048, 5.309, 12.032], [7.35, 8.621, 11.939], [3.552, 1.296, 5.734], [1.809, 5.321, 6.753], [1.824, 6.624, 12.236], [9.44, 5.14, 6.303], [1.423, 5.681, 8.306], [2.34, 0.419, 6.369], [3.106, 6.104, 13.124], [8.935, 7.883, 5.634], [7.305, 10.165, 7.22], [1.858, 9.826, 10.407], [10.013, 3.218, 12.396], [4.047, 4.688, 8.447], [1.264, 8.144, 6.134], [5.156, 1.198, 7.753], [0.493, 4.634, 6.033], [6.063, 8.24, 9.607], [8.941, 3.703, 11.237], [8.771, 2.36, 10.282], [9.471, 5.82, 7.78], [0.996, 1.225, 5.963], [10.416, 8.448, 5.23], [7.944, 6.525, 18.331], [2.024, 6.709, 5.887], [6.22, 2.295, 5.625], [6.49, 9.203, 6.172], [7.465, 2.416, 7.941], [5.609, 8.139, 7.027], [0.161, 7.117, 10.051], [2.268, 9.375, 5.846], [2.116, 3.449, 12.09], [5.518, 10.246, 5.437], [4.365, 5.023, 23.857], [5.227, 9.779, 18.162], [6.849, 10.272, 22.089], [8.324, 3.272, 23.476], [9.422, 10.295, 19.796], [5.361, 8.548, 20.363], [2.233, 3.409, 19.44], [1.6, 3.269, 22.09], [4.367, 8.521, 23.854], [6.846, 3.273, 22.094], [9.572, 3.28, 21.889], [4.368, 1.522, 23.854], [7.865, 3.751, 19.164], [5.734, 5.023, 22.384], [4.325, 10.274, 21.897], [8.327, 5.561, 14.369], [6.557, 1.143, 16.799], [1.6, 6.768, 22.093], [1.925, 1.517, 23.904], [9.619, 1.524, 23.842], [7.674, 10.335, 18.621], [0.486, 5.019, 22.376], [0.31, 1.382, 20.194], [7.179, 8.523, 23.905], [1.924, 5.016, 23.906], [8.324, 1.538, 20.281], [3.822, 2.325, 15.815], [7.564, 8.542, 16.686], [4.449, 0.704, 16.695], [0.489, 8.518, 22.373], [4.321, 6.774, 21.898], [9.213, 2.518, 15.223], [8.254, 8.443, 20.048], [2.939, 5.007, 14.308], [7.859, 6.571, 12.538], [5.437, 3.264, 18.122], [8.262, 0.026, 16.579], [0.49, 1.518, 22.373], [7.18, 1.521, 23.904], [2.916, 5.875, 19.822], [4.867, 9.849, 15.047], [7.431, 6.587, 15.894], [4.122, 3.162, 19.737], [1.925, 8.52, 23.904], [7.878, 10.409, 14.622], [6.848, 6.772, 22.094], [1.602, 10.269, 22.088], [9.728, 3.06, 19.791], [5.472, 4.764, 20.23], [5.781, 5.738, 16.438], [9.618, 5.024, 23.85], [2.996, 8.913, 14.794], [9.62, 8.52, 23.845], [8.325, 6.77, 23.477], [4.32, 3.277, 21.899], [9.572, 6.773, 21.888], [7.178, 5.022, 23.907], [3.07, 3.268, 23.483], [8.326, 10.27, 23.474], [5.737, 1.521, 22.382], [9.575, 10.272, 21.888], [3.072, 10.268, 23.48], [0.245, 8.61, 20.21], [6.977, 1.864, 18.793], [8.932, 1.816, 17.756], [6.411, 5.053, 18.432], [3.072, 6.768, 23.483], [5.738, 8.522, 22.382], [4.131, 10.241, 19.727], [10.467, 5.037, 20.205], [0.555, 6.878, 18.232], [9.646, 6.936, 19.722], [3.115, 4.941, 17.135], [3.599, 1.277, 18.608], [1.341, 8.742, 17.621], [5.298, 6.834, 18.696], [9.76, 6.58, 12.5], [1.477, 8.034, 15.814], [9.808, 4.436, 10.031], [7.927, 4.435, 16.552], [4.039, 7.171, 19.932], [6.42, 9.574, 13.679], [10.128, 9.834, 17.728], [3.819, 7.376, 13.833], [4.218, 4.232, 15.609], [2.957, 8.586, 19.355], [6.775, 8.4, 18.678], [5.483, 1.506, 20.246], [2.512, 9.785, 13.135], [1.706, 5.047, 18.434], [10.491, 3.856, 17.833], [7.812, 3.663, 14.206], [5.976, 3.702, 14.537], [2.807, 9.958, 16.669], [9.228, 3.28, 16.789], [6.855, 7.545, 14.178]]}, "structure_after_r2SCAN": {"cell_angstrom": [10.5, 10.5, 29.0], "elements": "O Si O O Si Si O O O O O Si O Si O Si O O Si O O O O Si Si O Si O Si O Si O O O Si Si O O Si O O O Si O Si O Si Si Si O O O Si Si O O O Si O O O O O O O Si O O O O O O O O O Hf Hf O O O O O O O O Hf O O O O O O O Hf O O O O O O Hf Hf O O O O Hf O Hf Hf O O O Hf Hf O O O O Hf O O O Hf O Hf O O O Hf Hf Hf O Hf O Hf O Hf Hf Hf Hf O O Hf O O Zr O O O O O Ge Zr O O Zr O Zr O O Zr O Zr O O Ge O", "tags": "100000110010011000101101101111001010101110010001001100001110001000001010212211122222122112221212211112211111122111121221112122222222221111221111111111111111111111111111", "positions_angstrom": [[8.451, 9.267, 9.521], [5.124, 1.172, 6.115], [5.323, 3.706, 8.453], [8.865, 1.651, 5.818], [7.66, 2.62, 6.337], [10.136, 1.412, 6.788], [7.714, 4.295, 12.021], [3.974, 0.523, 10.212], [8.237, 4.099, 6.084], [4.528, 6.225, 8.459], [0.282, 8.788, 12.093], [8.641, 9.618, 7.945], [7.549, 8.554, 5.093], [5.066, 1.237, 11.153], [4.472, 2.646, 11.686], [0.167, 6.698, 8.479], [8.772, 8.165, 7.243], [3.753, 8.69, 8.92], [3.016, 10.075, 9.322], [9.89, 0.076, 7.666], [0.876, 2.274, 10.146], [5.657, 0.323, 12.325], [0.75, 8.021, 7.683], [0.432, 7.226, 11.644], [1.387, 9.956, 11.932], [2.434, 0.303, 7.978], [7.508, 8.19, 10.301], [7.899, 6.637, 10.458], [3.475, 3.861, 11.338], [3.243, 4.186, 9.769], [5.025, 7.752, 8.503], [9.002, 6.321, 5.274], [6.232, 1.708, 10.126], [10.246, 2.674, 7.816], [0.858, 2.433, 11.78], [6.013, 2.256, 8.65], [0.847, 0.933, 12.334], [3.163, 4.462, 7.055], [10.087, 2.867, 9.384], [4.044, 5.247, 11.974], [7.367, 8.537, 11.903], [3.552, 1.296, 5.734], [1.809, 5.321, 6.753], [1.828, 6.598, 12.206], [9.44, 5.14, 6.303], [1.423, 5.681, 8.306], [2.34, 0.419, 6.369], [3.123, 6.056, 13.06], [8.935, 7.883, 5.634], [7.305, 10.165, 7.22], [1.819, 9.799, 10.378], [9.982, 3.161, 12.371], [4.047, 4.688, 8.447], [1.264, 8.144, 6.134], [5.156, 1.198, 7.753], [0.493, 4.634, 6.033], [6.065, 8.201, 9.616], [8.928, 3.643, 11.191], [8.784, 2.294, 10.25], [9.471, 5.82, 7.78], [0.996, 1.225, 5.963], [10.416, 8.448, 5.23], [7.868, 6.327, 18.153], [2.024, 6.709, 5.887], [6.22, 2.295, 5.625], [6.49, 9.203, 6.172], [7.465, 2.416, 7.941], [5.609, 8.139, 7.027], [0.156, 7.108, 10.045], [2.268, 9.375, 5.846], [2.087, 3.422, 12.077], [5.518, 10.246, 5.437], [4.25, 4.824, 23.7], [5.167, 9.63, 18.021], [6.734, 10.072, 21.932], [8.209, 3.073, 23.319], [9.348, 10.098, 19.644], [5.266, 8.372, 20.207], [2.147, 3.25, 19.354], [1.484, 3.07, 21.934], [4.252, 8.322, 23.697], [6.731, 3.074, 21.937], [9.457, 3.081, 21.732], [4.252, 1.323, 23.697], [7.795, 3.566, 19.009], [5.619, 4.824, 22.227], [4.21, 10.075, 21.74], [8.329, 5.434, 14.277], [6.513, 0.967, 16.666], [1.484, 6.57, 21.936], [1.81, 1.318, 23.747], [9.504, 1.325, 23.686], [7.612, 10.148, 18.482], [0.371, 4.82, 22.219], [0.225, 1.178, 20.039], [7.064, 8.324, 23.748], [1.809, 4.817, 23.749], [8.248, 1.345, 20.137], [3.79, 2.168, 15.634], [7.501, 8.372, 16.563], [4.404, 0.568, 16.549], [0.374, 8.319, 22.216], [4.206, 6.575, 21.741], [9.182, 2.284, 15.076], [8.171, 8.235, 19.885], [2.948, 4.982, 14.262], [7.855, 6.47, 12.467], [5.385, 3.062, 17.957], [8.228, -0.162, 16.45], [0.374, 1.319, 22.216], [7.065, 1.322, 23.747], [2.783, 5.771, 19.66], [4.832, 9.72, 14.97], [7.413, 6.406, 15.789], [4.036, 2.971, 19.57], [1.81, 8.321, 23.747], [7.862, 10.22, 14.505], [6.733, 6.572, 21.937], [1.487, 10.07, 21.931], [9.647, 2.863, 19.633], [5.365, 4.581, 20.066], [5.756, 5.537, 16.303], [9.503, 4.825, 23.693], [2.979, 8.799, 14.699], [9.504, 8.321, 23.688], [8.21, 6.571, 23.32], [4.204, 3.078, 21.742], [9.457, 6.574, 21.732], [7.062, 4.822, 23.75], [2.955, 3.069, 23.326], [8.211, 10.071, 23.317], [5.622, 1.322, 22.225], [9.46, 10.073, 21.732], [2.957, 10.069, 23.323], [0.158, 8.412, 20.053], [6.908, 1.67, 18.653], [8.884, 1.628, 17.637], [6.333, 4.853, 18.288], [2.956, 6.569, 23.326], [5.622, 8.323, 22.225], [4.05, 10.076, 19.568], [10.381, 4.85, 20.044], [0.467, 6.687, 18.059], [9.569, 6.735, 19.548], [3.129, 4.668, 17.085], [3.514, 1.127, 18.478], [1.298, 8.56, 17.477], [5.223, 6.656, 18.536], [9.759, 6.514, 12.475], [1.508, 7.826, 15.694], [9.82, 4.388, 10.022], [7.905, 4.202, 16.375], [3.958, 7.006, 19.756], [6.379, 9.423, 13.585], [10.062, 9.638, 17.56], [3.884, 7.327, 13.712], [4.221, 4.075, 15.485], [2.883, 8.426, 19.143], [6.696, 8.23, 18.524], [5.402, 1.313, 20.097], [2.507, 9.712, 13.066], [1.639, 4.856, 18.294], [10.458, 3.652, 17.683], [7.814, 3.52, 14.119], [5.968, 3.524, 14.403], [2.732, 9.84, 16.55], [9.216, 3.058, 16.633], [6.812, 7.386, 14.092]]}, "run_times": ["melt and quench of 2 cells with the learned potential PET-MAD, 64 runs (168 atoms): 2,061 to 4,903 s each on 4 vCPUs (AMD EPYC, Intel Xeon).", "r²SCAN relaxation, 128 runs (168 atoms): 101 to 600 s each on 16 vCPUs (AMD EPYC, Intel Xeon).", "HSE06 single point, 4 runs (168 atoms): 434 to 776 s each on 16 vCPUs (AMD EPYC, Intel Xeon)."]}